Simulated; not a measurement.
{"formula": "Fe3O2(BO3)", "space_group": "Pbam", "property": "effective masses", "method": {"name": "r²SCAN+U without spin–orbit coupling or phonons, as the bare bands' conductivity masses, averaged over each edge's carriers at 300 K", "program": "The DFT code and BoltzTraP2 26.3.1"}, "notes": ["A carrier's mass is the harmonic mean over directions.", "The distance to the next band is the least at one k-point, among the states within 0.1 eV of the edge.", "The moments are held in their order, which a real crystal may have lost at 300 K. Another order, even of nearly the same energy, can halve or double a heavy mass.", "Values are capped at 50 mₑ. A heavier mass is only rough, and the interpolation's noise can make it far too light.", "These masses can depend strongly on the U, and with the same U two codes differed by a quarter in one of our tests. Real carriers in such a crystal may hop as small polarons, which are left out.", "The remaining notes are on the crystal's structure and ground state.", "In our tests on oxides, the gap in r²SCAN with a U missed measured ones by 0.5 eV on average, and was about as often too wide as too narrow.", "r²SCAN+U can choose the wrong magnetic order, or give one to a crystal that really has none."], "caution": "Some of these results are doubtful; see the notes after them.", "structure": {"cell": {"a": 9.513, "b": 12.316, "c": 3.08}, "sites": [["Fe", "2a", 0, 0, 0], ["Fe", "2d", 0, 0.5, 0.5], ["Fe", "4g", 0.2444, 0.387, 0], ["Fe", "4h", -0.0018, 0.2261, 0.5], ["B", "4g", 0.2349, 0.638, 0], ["O", "4g", 0.1209, 0.1383, 0], ["O", "4g", 0.1598, 0.542, 0], ["O", "4g", 0.1628, 0.7352, 0], ["O", "4h", 0.1174, 0.918, 0.5], ["O", "4h", 0.1105, 0.3595, 0.5]], "relaxed_in": "r²SCAN+U (U = 2.5 eV on Fe)", "starting_structure": "a measured one from the Crystallography Open Database"}, "values": {"electron_mass_mₑ": 49, "electron_masses_by_direction_mₑ": {"along c": 20, "along b": "over 50", "along a": "over 50"}, "electron_density_of_states_mass_mₑ": 17, "effective_density_of_conduction_states_at_300_K_per_cm3": 1.7e+21, "distance_to_the_next_conduction_band_of_its_spin_eV": 0.0, "hole_mass_mₑ": 34, "hole_masses_by_direction_mₑ": {"along c": 15, "along b": "over 50", "along a": "over 50"}, "hole_density_of_states_mass_mₑ": 18, "effective_density_of_valence_states_at_300_K_per_cm3": 2e+21, "distance_to_the_next_valence_band_of_its_spin_eV": 0.0}, "ground_state": {"method": "r²SCAN+U", "program": "dft", "energy_above_hull_meV_per_atom": 0, "magnetic_order": "antiferromagnetic"}, "notes_on_the_results": {"notes": ["Electrons: 20.4 mₑ along c, 140 along b and 210 along a, with a harmonic mean of 49.4. Their density-of-states mass, with all bands and valleys, is 16.6 mₑ. At the edge's own wavevector, the next band of its spin lies 0.02 eV higher. Among the states within 0.1 eV of the edge, that vertical distance falls to zero.", "Holes: 15.4 mₑ along c, 82 along b and 97 along a, with a harmonic mean of 34.3. Their density-of-states mass, with all bands and valleys, is 18.3 mₑ. At the edge's own wavevector, the next band of its spin lies 0.01 eV lower. Among the states within 0.1 eV of the edge, that vertical distance falls to zero.", "The magnetic cell is twice as large as the crystal's primitive cell. That folds the bands, so the next band can be the same one, brought from another wavevector.", "The remaining notes are on the crystal's structure and ground state.", "The lowest calculated mixture of competing phases rests on the fitted energy of Fe, with which that metal's compounds are usually off by 0.1 eV for each of its atoms, and seldom by over 0.3. Alloys and other metal-rich compounds of Fe are left out in r²SCAN+U, and one of them might lower the mixture.", "In its magnetic order, a distortion shifts atoms by up to 0.03 Å, which is averaged out in the structure that is given."], "on_the_method": {"known_error": "We have no test on magnets or on bands as narrow as its electrons' and holes', whose masses depend strongly on the functional and the U, and whose real carriers often hop as small polarons."}}, "run_times": {"this_property": ["r²SCAN+U single point with band energies, 6 runs (72 atoms, 48 k-points, spin-polarised): from 2.6 min (bands at 24 k-points) to 10 min (bands at 160 k-points) on 16 vCPUs (AMD EPYC), summing to 43 min.", "BoltzTraP2, band interpolation and Boltzmann transport (72 atoms, 40 bands, 37 irreducible k-points): 6 s on 4 vCPUs (Intel Xeon).", "Together these used 12 vCPU-hours."]}}